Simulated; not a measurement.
{"formula": "NaTeF6", "space_group": "P312", "property": "refractive index and optical absorption", "method": {"name": "r²SCAN by independent particles, moved to HSE06's gap, without excitons, local fields, phonons or spin–orbit coupling", "program": "dft", "known_error": "We have no test on magnets, and in our tests on 54 other crystals with direct gaps over 1.2 eV, it missed the refractive index measured below the gap by 3% on average."}, "notes": ["The onsets share the error of HSE06's gap. We have no test on such magnets, and in our tests on 44 magnetic insulators of 3d metals HSE06 missed the measured gap by 0.7 eV on average.", "The remaining notes are on the crystal's structure and ground state.", "r²SCAN can choose the wrong magnetic order, or give one to a crystal that really has none."], "caution": "Some of these results are doubtful; see the notes after them.", "structure": {"cell": {"a": 5.233, "c": 5.134}, "sites": [["Na", "1a", 0, 0, 0], ["Te", "1d", "1/3", "2/3", 0.5], ["F", "6l", 0.0327, 0.3604, 0.2763]], "relaxed_in": "r²SCAN", "starting_structure": "a calculated one from the Alexandria database"}, "values": {"refractive_index_at_long_wavelengths": 1.57, "electronic_permittivity": 2.48, "refractive_index_at_589_nm": 1.3, "refractive_index_at_589_nm_by_polarisation": {"across c": 1.31, "along c": 1.28}, "birefringence_at_long_wavelengths": 0.038, "birefringence_at_589_nm": 0.153, "abbe_number": null, "onset_of_direct_absorption_at_1_per_μm_eV": 1.81, "onset_above_band_gap_eV": 0.26, "onset_of_direct_absorption_at_10_per_μm_eV": 1.81, "direct_absorption_at_589_nm_per_μm": 0, "efficiency_of_an_ideal_solar_cell_0.5_μm_thick_by_direct_absorption_percent": 4.7}, "ground_state": {"method": "r²SCAN", "program": "dft", "energy_above_hull_meV_per_atom": 96, "magnetic_order": "antiferromagnetic"}, "notes_on_the_results": {"notes": ["Every transition is moved up by 0.98 eV, which makes the least direct gap 1.81 eV, as in HSE06. The band gap in HSE06 is 1.54 eV, and without phonons nothing is absorbed between the two.", "The figures along and across the crystal's axes are averaged over magnetic domains, but a difference between polarisations, such as a birefringence, is a single domain's, and may come mostly from its magnetic order.", "The transition across r²SCAN's least direct gap is weak: its Kane energy 2|p|²/m is 0.09 eV, as a mean over polarisations (0.07 across c and 0.12 along c). No transition at that point up to 3.0 eV higher has a mean Kane energy of 1 eV.", "Up to 9 eV, the mean ε₂, smoothed by 0.1 eV, has peaks of 2.2 at 1.8 eV and 3.7 at 6.4 eV.", "The mean index rises by 0.7751 from 656 to 486 nm, for an Abbe number of 0.4, which doesn't count, since the crystal absorbs at or near those wavelengths.", "The mean indices, the absorption, its onsets and the efficiency are from n and k averaged over the three principal polarisations, whose permittivities are the eigenvalues of the complex tensor. The electronic permittivity is the mean of those eigenvalues in the static limit, and so needn't be the mean index squared. At 589 nm the three polarisations have indices of 1.24, 1.26 and 1.39. The calculated state has less symmetry than the space group, so the principal polarisations aren't those that the space group singles out, and this spectrum is that of one domain. A figure across c is from ε averaged over that plane.", "Sunlight (AM1.5G) offers 27.5 mA/cm² above the band gap of 1.54 eV, of which a film 500 nm thick on a mirror, with no reflection at its front, absorbs 4.3 by direct transitions. With only the radiative loss of a perfect absorber with that gap, a film's efficiency would be 4.7%. That is as uncertain as the absorption near the edge.", "The shift exceeds the gap that it corrects, so the strength of the absorption near the edge is uncertain. Where that absorption is strong, the index is uncertain too, even at long wavelengths. In a magnet one shift for all transitions is crude, and those within an ion's own shell, which colour many such crystals, are missing. If p, d or f levels of Te form a band edge, spin–orbit coupling mixes them, which can brighten a weak or forbidden transition, though not one that parity forbids.", "The order of its spins splits polarisations that the given structure makes alike, so the spread of the onsets is unsure, and the birefringence may owe something to that order.", "The remaining notes are on the crystal's structure and ground state.", "Each spin is spread over several atoms or lies between them. The spin density's absolute value adds up to 1.07 μB per formula unit, and the moments within atomic spheres, without their signs, to 0.81. The state that counts as parallel spins has a net moment of 1.00 μB per formula unit.", "Where a spin is spread over several atoms, as here, the gap in r²SCAN was typically about half of HSE06's in our tests.", "By the formula's charges, its Te has a partly filled s shell, so in the real crystal those ions may split into two valences, and have no moments. In our tests the lowest forms of BaBiO₃, SrBiO₃ and BiO₂ had two Bi sites and no moments."]}, "run_times": {"this_property": ["HSE06 single point with band energies (16 atoms, 36 k-points, bands at 5 k-points, spin-polarised): 2.3 min on 16 vCPUs (Intel Xeon).", "r²SCAN single point with independent-particle optics, 2 runs (16 atoms, 192 k-points, spin-polarised): 88 s (1 k-point for the optics, 22 empty bands) and 2.1 h (52 empty bands, k·p interpolation between the k-points) on 4 vCPUs (Intel Xeon).", "Together these used 9.0 vCPU-hours."]}}